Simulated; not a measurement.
{"formula": "SrV(PO4)2", "space_group": "C2/m", "property": "magnetic ground state among collinear orders", "method": {"name": "r²SCAN+U (U = 1 eV on V)", "program": "dft", "known_error": "On oxides and halides with a U in our tests, it told rightly whether a magnet has a net moment or is an antiferromagnet in 158 of 184, missed measured ordered moments by 0.3 μB on average, and gave an order to 10 of 11 that really have none. Its competing phases and elements may have used one too. Put on one zero, their energies agreed within 0.13 meV per atom in nine of ten, but about one magnetic run in fifty ended in another state."}, "notes": ["The moments are spins alone, and a site's is that within a sphere whose radius is about 0.4 of its atom's shortest bond.", "A U can give moments to a compound with one d electron that really has none, as it does the metal SrVO₃, and VO₂, whose ions really pair."], "caution": "Some of these results are doubtful; see the notes after them.", "values": {"magnetic_order": "antiferromagnetic", "kind_of_order_is_decided_in_this_method": true, "net_moment_μB_per_formula_unit": 0.0, "site_moments_μB": {"V": [0.8, -0.8]}, "list_of_orders": [{"order": "the ground state's order (spins opposed in half of the V–V pairs at 4.75 Å and all at 7.37 Å)", "energy_meV_per_magnetic_atom": -2.6}, {"order": "spins opposed in half of the V–V pairs at 4.75 Å and none at 7.37 Å", "energy_meV_per_magnetic_atom": -2.5}, {"order": "spins opposed in none of the V–V pairs at 4.75 Å and all at 7.37 Å", "energy_meV_per_magnetic_atom": 0.0}, {"order": "parallel spins", "energy_meV_per_magnetic_atom": 0}, {"order": "spins opposed in all of the V–V pairs at 4.75 Å and all at 7.37 Å", "energy_meV_per_magnetic_atom": 0.6}]}, "structure": {"cell": {"a": 7.96, "b": 5.2, "c": 7.368, "beta": 94.61}, "sites": [["Sr", "2a", 0, 0, 0], ["V", "2c", 0, 0, 0.5], ["P", "4i", 0.3688, 0, 0.7158], ["O", "4i", 0.2277, 0, 0.5579], ["O", "4i", 0.3055, 0, 0.903], ["O", "8j", 0.0242, 0.2558, 0.3071]], "relaxed_in": "r²SCAN+U (U = 1 eV on V)", "starting_structure": "a calculated one from the Open Quantum Materials Database"}, "ground_state": {"method": "r²SCAN+U", "program": "dft", "energy_above_hull_meV_per_atom": 0}, "notes_on_the_results": {"notes": ["By their coarse meshes of k-points, the list's energies can be several meV off.", "Spins are opposed in half of the V–V pairs at 4.75 Å and in all at 5.20 Å. The spins form alternating (1 1 −1) layers, 3.8 Å apart.", "This is the lowest state found from seven collinear starts. The list's distances and energies, per V, are from rougher runs with fewer k-points, on the structure relaxed from parallel spins. With the full k-points, and relaxed only where that promised a gain, this state lies 2.6 meV per V below parallel spins. Relaxing this order promised next to no gain, so its structure is the one to which the parallel start relaxed. The list leaves out further states, from +0.6 up.", "The electrons with a U may settle in several states, and this is the lowest that a search found in this cell."]}}